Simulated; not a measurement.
{"formula": "Tl2CrCl6", "space_group": "Fm-3m", "property": "band gap", "method": {"name": "HSE06, without phonons or spin–orbit coupling", "program": "dft", "known_error": "In our tests HSE06 and r²SCAN disagreed on which magnets are half-metals, as on Co₂MnSi and Co₂FeSi, and we have no test of one spin's gap against measurement."}, "notes": ["HSE06 exaggerates a metal's splitting of the spins, and can make a half-metal of one that really has no such gap, or no moments.", "The calculation keeps the crystal's symmetry, so it could miss a gap that needs orbitals or charges to order, or atoms to pair.", "The remaining notes are on the crystal's structure and ground state.", "r²SCAN+U+rVV10 can choose the wrong magnetic order, or give one to a crystal that really has none."], "caution": "The crystal's structure or ground state is in some doubt; see the notes after the results.", "structure": {"cell": {"a": 9.503}, "sites": [["Tl", "8c", 0.25, 0.25, 0.25], ["Cr", "4a", 0, 0, 0], ["Cl", "24e", 0.2425, 0, 0]], "relaxed_in": "r²SCAN+U+rVV10 (U = 1 eV on Cr)", "starting_structure": "a calculated one from the Alexandria database"}, "values": {"band_gap_eV": 0.0, "gap_of_one_spin_eV": 4.67, "sizes_of_the_largest_moments_within_atomic_spheres_μB": {"Cr": 2.59, "Tl": 0.14}}, "ground_state": {"method": "r²SCAN+U+rVV10", "program": "dft", "energy_above_hull_meV_per_atom": 81, "band_gap_eV": 0.0, "band_gap_with_spin_orbit_eV": 0.0, "magnetic_order": "ferromagnetic"}, "notes_on_the_results": {"notes": ["It is a half-metal in HSE06: the minority spin has a gap of 4.67 eV, with the Fermi level about 0.1 eV above the gap's lower edge.", "In r²SCAN+U+rVV10 it isn't a half-metal.", "The remaining notes are on the crystal's structure and ground state.", "The Cr ions lie on a symmetry axis and, by a rough count from the net moment, may have their d level partly filled. Uniform strains that split it led to no clearly lower state, but no run started from a Jahn–Teller distortion that alternates from ion to ion. So r²SCAN+U+rVV10 could have missed a gap that needs such a distortion, or an order of the orbitals or charges.", "The crystal comes out as a metal with its U, which suits insulators: a U favours moments, and an order of charges or orbitals that would open a gap can be missed."]}, "run_times": {"this_property": ["HSE06 single point with band energies, 2 runs (9 atoms, 4×4×4 k-mesh, bands at 1 k-point, spin-polarised): 21 to 24 s each on 16 vCPUs (Intel Xeon).", "PBEsol+U single point, 6 runs (9 atoms, 16 k-points, spin-polarised): 5 to 8 s each on 4 vCPUs (Intel Xeon), summing to 42 s.", "PBEsol+U search for the lowest filling of the orbitals (9 atoms, 16 k-points, spin-polarised, light settings): 4 s on 4 vCPUs (Intel Xeon).", "Together these used 15 vCPU-minutes."]}}